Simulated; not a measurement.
{"formula": "Ba2Au3SnSb4", "space_group": "P-4m2", "property": "electric field gradients and quadrupole couplings", "method": {"name": "r²SCAN+rVV10", "program": "dft", "known_error": "These runs use's own PAW data, which differ from the ground state's."}, "notes": ["The gradients are for atoms at rest. Vzz is the tensor's principal value of largest size. A coupling is the size of eQVzz/h, for the isotope's tabulated quadrupole moment Q (Stone, IAEA, INDC(NDS)-0833, 2021). A site's number counts its element's sites in the structure's order.", "Spin–orbit coupling is left out, which can move the gradients at and beside Au, Sn and Sb. In our tests it moved some heavy elements' by next to nothing, and Bi's in Bi₂Se₃ by over half."], "caution": "Some of these results are doubtful; see the notes after them.", "structure": {"cell": {"a": 5.116, "c": 10.628}, "sites": [["Ba", "2g", 0, 0.5, 0.2549], ["Au", "1a", 0, 0, 0], ["Au", "2g", 0, 0.5, 0.6131], ["Sn", "1b", 0.5, 0.5, 0], ["Sb", "1c", 0.5, 0.5, 0.5], ["Sb", "1d", 0, 0, 0.5], ["Sb", "2g", 0, 0.5, 0.8707]], "relaxed_in": "r²SCAN+rVV10", "starting_structure": "a calculated one from the Alexandria database"}, "values": {"sites": {"Ba": {"Vzz_1e21_V_per_m2": 1.78, "asymmetry": 0.54, "isotope": "137Ba", "quadrupole_coupling_size_MHz": 10.2, "highest_NQR_line_MHz": 5.33}, "Au1": {"Vzz_1e21_V_per_m2": 2.4, "asymmetry": 0.0, "Vzz_axis": "along c", "isotope": "197Au", "quadrupole_coupling_size_MHz": 31.7, "highest_NQR_line_MHz": 15.9}, "Au2": {"Vzz_1e21_V_per_m2": -3.5, "asymmetry": 0.02, "Vzz_axis": "along c (towards a neighbouring Sb)", "isotope": "197Au", "quadrupole_coupling_size_MHz": 46.3, "highest_NQR_line_MHz": 23.1}, "Sn": {"Vzz_1e21_V_per_m2": -19.2, "asymmetry": 0.0}, "Sb1": {"Vzz_1e21_V_per_m2": -26.6, "asymmetry": 0.0, "isotope": "121Sb", "quadrupole_coupling_size_MHz": 350, "highest_NQR_line_MHz": 105}, "Sb2": {"Vzz_1e21_V_per_m2": -28.1, "asymmetry": 0.0, "isotope": "121Sb", "quadrupole_coupling_size_MHz": 369, "highest_NQR_line_MHz": 111}, "Sb3": {"Vzz_1e21_V_per_m2": 13.3, "asymmetry": 0.13, "isotope": "121Sb", "quadrupole_coupling_size_MHz": 174, "highest_NQR_line_MHz": 52.1}}}, "ground_state": {"method": "r²SCAN+rVV10", "program": "dft", "energy_above_hull_meV_per_atom": 87, "magnetic_order": "none"}, "notes_on_the_results": {"notes": ["At Au1, a coarser mesh of k-points changes the gradient by 6%.", "At Au2, a coarser mesh of k-points changes the gradient by 9%.", "By Löwdin's projections in the DFT code, Au1's d orbitals hold 9.74 electrons, and dxy + dx²−y² − (dxz + dyz)/2 − dz² is 0.00, with z along the axis of Vzz; Au2's d orbitals hold 9.65 electrons, and dxy + dx²−y² − (dxz + dyz)/2 − dz² is −0.02, with z along the axis of Vzz. These counts move charge from anions to cations, so they compare only between sites with like neighbours, and to about 0.03 electron. A positive imbalance makes Vzz more positive, but uneven p orbitals, which aren't counted, often outweigh it.", "The gradient at Au1 and Au2 is less sure than the known error says. Those of linear gold(I) were 11 to 38% too small, and those of square-planar gold(III) up to 1.9 mm/s off, most of all where the measured one is near zero.", "At Ba, Sn, Sb1, Sb2 and Sb3, a coarser mesh of k-points may change the gradient by up to a quarter, or by 0.04 × 10²¹ V/m² where it is small."]}, "run_times": {"this_property": ["r²SCAN+rVV10 single point with electric field gradients (10 atoms, 1,440 k-points): 3.1 min on 4 vCPUs (Intel Xeon).", "r²SCAN+rVV10 single point with electric field gradients on a coarser k-mesh as a check (10 atoms, 648 k-points): 84 s on 4 vCPUs (Intel Xeon).", "r²SCAN+rVV10 single point (10 atoms, 300 k-points): 79 s on 4 vCPUs (Intel Xeon).", "Together these used 23 vCPU-minutes."]}}